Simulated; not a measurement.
{"formula": "Cs3VBr6", "space_group": "R-3c", "property": "relaxed structure and formation energy", "method": {"name": "r²SCAN+U+rVV10 (U = 1 eV on V)", "program": "dft", "known_error": "On oxides and halides with a U in our tests, it missed measured formation enthalpies by 0.03 eV per atom and volumes by 2% on average. Its competing phases and elements may have used any of our builds. Put on one zero, their energies agreed within 0.13 meV per atom in nine of ten, but about one magnetic run in fifty ended in another state."}, "notes": ["A learned potential took the relaxation's first steps, and DFT finished it. No distortion of lower symmetry was looked for, except any that an order of spins or orbitals brings, so the crystal may be unstable against one.", "The hull is built from a list of measured and predicted phases of these elements, in the same method. Most of those were relaxed by a learned potential and then loosely by DFT, which in a few left the potential's cell as it was.", "The energies of the metals with a U, and of O₂, F₂ and Cl₂, each have a shift that is fitted to measured formation enthalpies.", "The formation energy is relative to bcc Cs, V's fitted energy and solid Br₂.", "Our list of phases has no other structure of this formula, so none was compared.", "In our tests on five chlorides and bromides, the gap in r²SCAN with a U was up to 1.5 eV too narrow.", "r²SCAN+U+rVV10 can choose the wrong magnetic order, or give one to a crystal that really has none."], "caution": "Some of these results are doubtful; see the notes after them.", "structure": {"cell": {"a": 13.136, "c": 16.149}, "sites": [["Cs", "18e", 0.356, 0, 0.25], ["V", "6b", 0, 0, 0], ["Br", "36f", 0.0137, 0.1653, 0.4068]], "relaxed_in": "r²SCAN+U+rVV10 (U = 1 eV on V)", "before_relaxation": {"source": "a calculated one from the Alexandria database", "space_group": "R-3c", "cell": {"a": 13.294, "c": 17.151}, "sites": [["Cs", "18e", 0.3524, 0, 0.25], ["V", "6b", 0, 0, 0], ["Br", "36f", 0.013, 0.1643, 0.4124]]}}, "values": {"formation_energy_eV_per_atom": -1.667, "energy_above_hull_meV_per_atom": 40, "band_gap_eV": 1.55, "gap_is_direct": false, "least_direct_gap_eV": 1.58, "density_g_per_cm3": 3.84, "volume_Å3_per_atom": 40.22, "magnetic_order": "ferromagnetic", "kind_of_order_is_decided_in_this_method": false, "net_moment_μB_per_formula_unit": 2.0, "dimensions_of_bonding": 3, "is_polar": false, "nearest_neighbours_Å": {"V–Br": 2.57, "Cs–Br": 3.57}, "neighbours": {"Cs": "8 Br at 3.57 to 3.70 Å", "V": "6 Br at 2.57 Å [VBr₆ octahedron]", "Br": "1 V at 2.57 Å and 4 Cs at 3.57 to 3.70 Å"}, "lowest_mixture_of_other_formulas": [{"formula": "Cs3V2Br9", "space_group": "P6_3/mmc", "share_of_atoms": 0.7, "formation_energy_eV_per_atom": -1.555, "structure_is_by_analogy": true}, {"formula": "CsBr", "space_group": "Pm-3m", "share_of_atoms": 0.3, "formation_energy_eV_per_atom": -2.06, "structure_is_from": "the Materials Project"}], "energy_above_that_mixture_meV_per_atom": 40}, "notes_on_the_results": {"notes": ["The magnetic order is undecided, since the lowest states are too close to rank with confidence. The spins lie 8.0 Å or more apart and hardly couple, so they would be paramagnetic at all but the lowest temperatures.", "Occupations of the d shells' natural orbitals, out of 1 for each spin, with U = 1 eV on V: V, majority 1.00 × 2, 0.31 × 2, 0.13 and minority 0.23 × 2, 0.08, 0.06 × 2.", "The electrons with a U may settle in several states, and this is the lowest that a search found in this cell.", "The band gap is indirect, from the zone-boundary point k = (0, 0.5, 1) to Γ. Both edges of the gap belong to the majority spin. The least direct gap within one spin lies at the zone-boundary point k = (0, 0.5, 1). Here k is in the reciprocal axes of the conventional cell."]}, "run_times": {"relaxation_and_ground_state": ["The learned potential PET-OMat, first guess at the structure, which DFT may not use (20 atoms): 7 s on 4 vCPUs (Intel Xeon).", "r²SCAN+U+rVV10 single point, 7 runs (spin-polarised): from 6 s (20 atoms, 3×3×3 k-mesh, light settings) to 29 s (40 atoms, 8 k-points, light settings) on 16 vCPUs, summing to 1.7 min.", "r²SCAN+U+rVV10 single point, 3 runs (20 atoms, spin-polarised, light settings): from 24 s (16 k-points) to 30 s (2×2×2 k-mesh) on 4 vCPUs (Intel Xeon), summing to 78 s.", "r²SCAN+U+rVV10 search for the lowest filling of the orbitals, 2 runs (20 atoms, 4 k-points, spin-polarised, light settings): 53 s to 2.3 min each on 4 vCPUs (Intel Xeon).", "r²SCAN+U+rVV10 relaxation, 5 runs (spin-polarised): from 13 s (20 atoms, 54 k-points, 2 steps) to 95 s (40 atoms, 32 k-points, 2 steps) on 16 vCPUs, summing to 3.8 min.", "r²SCAN+U+rVV10 single point (20 atoms, 3×3×3 k-mesh, light settings): 39 s on 4 vCPUs (Intel Xeon).", "r²SCAN+U+rVV10 single point with band energies, 2 runs (20 atoms, 4×4×4 k-mesh, spin-polarised): 23 s (bands at 8 k-points) and 25 s (bands at 24 k-points) on 16 vCPUs.", "Together these used 2.0 vCPU-hours."]}}